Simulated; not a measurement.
{"formula": "CeMg3", "space_group": "Fm-3m", "property": "a calculation that gave no result", "of": {"calculation": "magnetocrystalline anisotropy", "settings": {"functional": "r2SCAN", "self-consistent": false}}, "method": {"name": "magnetocrystalline anisotropy, for the crystal as relaxed in r²SCAN", "program": "dft"}, "notes": ["The remaining notes are on the crystal's structure and ground state.", "r²SCAN leaves the 4f electron of trivalent Ce at the Fermi level, which can make an insulator a metal. A partly filled 4f shell has several states in r²SCAN, and a calculation can end in one that is up to 0.1 eV per atom above the lowest.", "r²SCAN can give a metal moments that are too large, or that the real one lacks, and can choose the wrong order."], "caution": "The crystal's structure or ground state is in some doubt; see the notes after the results.", "structure": {"cell": {"a": 7.428}, "sites": [["Ce", "4a", 0, 0, 0], ["Mg", "4b", 0.5, 0.5, 0.5], ["Mg", "8c", 0.25, 0.25, 0.25]], "relaxed_in": "r²SCAN", "starting_structure": "a measured one from the Crystallography Open Database"}, "ground_state": {"method": "r²SCAN", "program": "dft", "energy_above_hull_meV_per_atom": 0, "magnetic_order": "antiferromagnetic", "kind_of_order_is_decided_in_this_method": false}, "notes_on_the_results": {"notes": ["The anisotropy is not settled, since the spins' response to spin–orbit coupling could not be solved.", "The remaining notes are on the crystal's structure and ground state.", "Learned potentials relaxed some other structures of this formula and put them higher, and DFT didn't calculate them, so one may still be lower.", "The magnetic order is undecided, since the states that were compared may fill their orbitals differently."]}, "run_times": {"this_calculation": ["r²SCAN single point with force-theorem magnetic anisotropy, stopped by an error (8 atoms, 245 k-points, spin-polarised): 23 s on 16 vCPUs (AMD EPYC)."]}}